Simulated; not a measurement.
{"molecule": "TiMe", "what": "The cross section and rate for the ionisation of methyltitanium by electrons, with its polarisability, in the gas", "formula": "CH3Ti", "ligands": {"Me": "methyl"}, "about": "Each species is calculated as one molecule in vacuum, in its lowest form found. Molecules are chosen to fill series, and some have never been made.", "series": ["The ions of MMe, in the gas", "The ions of TiX, in the gas", "The ions of TiCpₙMe, in the gas", "The ions of TiMeₙ, in the gas", "The ions of TiMeFₙ, in the gas", "The ions of TiMeClₙ, in the gas"], "method": {"structure": "The lowest form found of the neutral, a quartet, from starts that the learned potential OrbMol-v2 proposed. It was relaxed in ωB97X-D3(BJ), in PySCF.", "cross_section": "The binary-encounter-Bethe (BEB) model of Kim and Rudd (Phys. Rev. A 50, 3954), a formula with no fitted constant, on the binding and kinetic energies of Hartree–Fock orbitals from PySCF 2.15.1. Those are in def2-TZVP. The level with the largest share (89%) of the orbital that ωB97X-D3(BJ)'s ion lacks is moved to ωB97M-V's vertical ionisation energy, as is any that lies above that, and the others keep Hartree–Fock's energies, which are often too deep. The rates depend strongly on those levels, so they're rougher than the peak. It's the total over all the ions that a collision gives, but leaves out excitation followed by autoionisation. Orbitals of like energies are listed together. Atoms beyond Ne have that basis uncontracted, and SBKJC core potentials, after Huo and Kim (Chem. Phys. Lett. 319, 576). Ionisation from those cores is left out.", "on_G₀W₀'s_levels": "The same sum, on ωB97X-D3(BJ)'s orbitals in that basis, with their binding energies from PySCF's G₀W₀ (density-fitted, by analytic continuation), and with no level moved. Each estimates a band of the photoelectron spectrum, without spin–orbit coupling, though beyond about 20 eV a real band often breaks up into satellites. Levels that DFT puts deeper than 40 eV only keep DFT's energies, and are marked so. A level's make-up is Löwdin's, in the free atoms' orbitals. Each spin has levels of its own, which only roughly stand for the ion's multiplets.", "dipole_and_polarisability": "ωB97M-V without its VV10 term, in PySCF, with all electrons in x2c-TZVPPall and diffuse functions. The polarisability is the electronic part alone, from the dipole in small static fields."}, "checks_against_measurements": ["On 1 measured peak cross section of a transition metal's compound, BEB on Hartree–Fock's levels is off by 0.30 Å² (2.0%), but that is too few to judge. BEB on G₀W₀'s levels is off by 9.7%.", "The rates, and the cross sections away from the peak, aren't checked.", "On 23 measured first photoelectron bands of transition metals' compounds (mostly closed shells), G₀W₀ is off by a mean of 0.25 eV (2.6%) and at most 0.7 eV, which passes the limit of 5% that was set beforehand. Their deeper levels aren't checked.", "On 16 measured polarisabilities (of hydrides, halides, three metallocenes and OsO4), ωB97M-V is off by a mean of 0.31 Å³ (3.6%), which passes the limit of 6% that was set beforehand, as do its trends. It had no case like this one, so this counts as unchecked."], "vertical_ionisation_energy_eV": {"ωB97M-V": 6.29, "PBE0-D3(BJ)": 6.48, "r²SCAN-D4": 6.63, "B2GP-PLYP-D3(BJ)": 6.33, "CCSD(T)": 6.4}, "Hartree–Fock_orbitals_[binding_eV,kinetic_eV,electrons]": [[6.2, 12.6, 1, "moved to the ionisation energy"], [9.4, 30.4, 1], [9.9, 30.3, 1], [10.7, 98.2, 2], [13.6, 25.5, 4], [23.6, 32.6, 2], [45.7, 64.8, 3], [50.3, 64.9, 3], [76.1, 36.6, 1], [79.9, 36.7, 1], [303.3, 435.9, 2]], "BEB_cross_section_Å²": {"8 eV": 0.594, "10 eV": 1.24, "12 eV": 2.06, "15 eV": 3.28, "20 eV": 5.05, "30 eV": 6.96, "50 eV": 8.03, "70 eV": 8.03, "100 eV": 7.55, "200 eV": 5.81, "500 eV": 3.38, "1000 eV": 2.05}, "its_peak": {"eV": 59, "Å²": 8.1}, "BEB_rate_coefficient_for_Maxwellian_electrons_m³_per_s": {"kT = 2 eV": {"value": 1.5e-15, "with_the_methods'_highest_and_lowest_ionisation_energies": [1.2e-15, 1.5e-15]}, "kT = 3 eV": {"value": 6.2e-15, "with_the_methods'_highest_and_lowest_ionisation_energies": [5.4e-15, 6.2e-15]}, "kT = 5 eV": {"value": 2.4e-14, "with_the_methods'_highest_and_lowest_ionisation_energies": [2.2e-14, 2.4e-14]}, "kT = 10 eV": {"value": 8.2e-14, "with_the_methods'_highest_and_lowest_ionisation_energies": [7.8e-14, 8.2e-14]}}, "on_G₀W₀'s_levels": {"G₀W₀_levels_[binding_eV,kinetic_eV,electrons,make-up]": [[6.4, 23.4, 1, "76% Ti 4s"], [7.2, 96.1, 2, "95% Ti 3d"], [8.8, 33.0, 1, "74% C 2p"], [9.1, 36.3, 1, "69% C 2p"], [12.9, 25.4, 4, "57% C 2p, 38% H 1s"], [20.7, 33.6, 2, "51% C 2s, 42% H 1s"], [40.6, 64.3, 3, "100% Ti 3p", "DFT's"], [42.9, 64.6, 3, "100% Ti 3p", "DFT's"], [65.9, 36.4, 1, "99% Ti 3s", "DFT's"], [68.0, 36.6, 1, "99% Ti 3s", "DFT's"], [277.7, 435.5, 2, "99% C 1s", "DFT's"]], "BEB_cross_section_Å²": {"8 eV": 0.464, "10 eV": 1.32, "12 eV": 2.22, "15 eV": 3.62, "20 eV": 5.54, "30 eV": 7.73, "50 eV": 9.07, "70 eV": 9.16, "100 eV": 8.68, "200 eV": 6.74, "500 eV": 3.93, "1000 eV": 2.38}, "its_peak": {"eV": 62, "Å²": 9.19}, "BEB_rate_coefficient_for_Maxwellian_electrons_m³_per_s": {"kT = 2 eV": 1.4e-15, "kT = 3 eV": 6.5e-15, "kT = 5 eV": 2.6e-14, "kT = 10 eV": 9.1e-14}, "agreement": "Its first level, at 6.44 eV, is 2% above ωB97M-V's vertical ionisation energy. Its peak is 14% above that on Hartree–Fock's levels, and its rate at kT = 3 eV is 4% above theirs."}, "in_ωB97M-V": {"dipole_moment_D": 2.13, "mean_polarisability_Å³": 17.0}, "atoms_in_ωB97X-D3(BJ)_Å": "Ti 0.000 0.000 0.000; C 0.852 -0.564 1.870; H 0.948 -1.655 1.961; H 1.857 -0.137 2.004; H 0.239 -0.221 2.716", "run_times": ["ωB97X-D3(BJ) relaxations of a neutral species, with its vibrations, and its single points in four functionals and with spin–orbit coupling, and its ions at that structure, its Hartree–Fock orbitals and its dipole in small fields, in PySCF (5 atoms): 352 s on 4 vCPUs (AMD EPYC).", "ωB97X-D3(BJ) single points of a neutral and its cation, with the neutral's Hartree–Fock orbitals and G0W0 levels, in PySCF (5 atoms): 24 s on 4 vCPUs (Intel Xeon)."]}